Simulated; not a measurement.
{"series": "Reduction of Mo(VI) with n × fluoride, at a net charge of 0, to Mo(V), with a proton for each electron", "what_changes": "the number of ligands, n", "about": "These values are gathered from the members' own records, and the series may have further members that aren't given here. A pair of members is compared in the methods that have both. The methods disagree on it if two put it in opposite orders, each by more than any stated margin, and it's otherwise too close to tell if one is within that margin. Signs are counted likewise. A percentage is null where the mean size is within the margin. Agreement between methods doesn't show that they're right.", "quantities": [{"quantity": "standard potential against the hydrogen electrode, in V, with 12 outer waters", "methods_and_checks": ["Single points in def2-TZVPD and SMD water, with any CCSD(T) in a local approximation (DLPNO) and near its basis limit, on B3LYP-D4's structures and vibrations of the lowest forms that a learned potential proposed, at 25 °C. Any CCSD(T) has ωB97M-V's outer waters. All methods share their arrangements, which scatter by about 6 kJ/mol a solute, so small differences between members may be chance. Against 76 potentials that were measured, or follow from measured constants, ωB97M-V's values with 12 outer waters were 0.20 V off on average (34% of their mean size), with a mean error of +0.12. The other methods' average misses were: PBE0-D3(BJ) 0.19, r²SCAN-D4 0.31, CCSD(T) 0.08 (on 12). Between like-charged cases that differ only in the ion or the ligand, the 104 changes were off by 35% of their measured mean size, and 96% of the 83 of 0.2 V or more had the right sign. Within one oxidation state, the 46 changes were off by 14% of their measured mean size, and 100% of the 35 of 0.2 V or more had the right sign. The check of ωB97M-V, whose marks were 0.3 V, 50% and 85%, was passed."], "members": [{"member": "n = 1", "note": "[MoO₂F(OH)(H₂O)₂] + H⁺ + e⁻ ⇌ [MoOF(OH)₂(H₂O)₂].", "ωB97M-V": 0.39, "PBE0-D3(BJ)": 0.26, "r²SCAN-D4": -0.11}, {"member": "n = 2", "note": "[MoO₂F₂(H₂O)₂] + H⁺ + e⁻ ⇌ [MoOF₂(OH)(H₂O)₂]. Its record lists a doubt.", "ωB97M-V": 0.45, "PBE0-D3(BJ)": 0.38, "r²SCAN-D4": -0.04}, {"member": "n = 3", "note": "[MoOF₃(OH)(H₂O)] + H⁺ + e⁻ ⇌ [MoOF₃(H₂O)₂]. Its record lists a doubt.", "ωB97M-V": 1.15, "PBE0-D3(BJ)": 1.02, "r²SCAN-D4": 0.57}], "agreement": {"margin": 0.05, "all methods": {"on_each_member's_sign": {"agree": 1, "disagree": 1, "too_close_to_tell": 1}, "on_each_pair's_order": {"agree": 3, "disagree": 0}}, "PBE0-D3(BJ) against ωB97M-V": {"on_each_member's_sign": {"agree": 3, "disagree": 0}, "on_each_pair's_order": {"agree": 3, "disagree": 0}, "mean_difference": -0.11, "mean_absolute_difference_as_percent_of_the_mean_size": 16.6, "mean_absolute_difference_in_changes_between_members_as_percent_of_their_mean_size": 7.9}, "r²SCAN-D4 against ωB97M-V": {"on_each_member's_sign": {"agree": 1, "disagree": 1, "too_close_to_tell": 1}, "on_each_pair's_order": {"agree": 3, "disagree": 0}, "mean_difference": -0.523, "mean_absolute_difference_as_percent_of_the_mean_size": 78.9, "mean_absolute_difference_in_changes_between_members_as_percent_of_their_mean_size": 11.8}}}, {"quantity": "standard potential against the hydrogen electrode, in V, with no outer waters", "methods_and_checks": ["Single points in def2-TZVPD and SMD water, with any CCSD(T) in a local approximation (DLPNO) and near its basis limit, on B3LYP-D4's structures and vibrations of the lowest forms that a learned potential proposed, at 25 °C. Each species' form was chosen by ωB97M-V, allowing for outer waters, and so needn't be its lowest without them, or in another method. Against 76 potentials that were measured, or follow from measured constants, ωB97M-V's values with no outer waters were 0.47 V off on average (83% of their mean size), with a mean error of +0.43. The other methods' average misses were: PBE0-D3(BJ) 0.36, r²SCAN-D4 0.27, LC-ωPBE-D3(BJ) 0.44, CCSD(T) 0.29 (on 12). Between like-charged cases that differ only in the ion or the ligand, the 104 changes were off by 29% of their measured mean size, and 99% of the 83 of 0.2 V or more had the right sign. Within one oxidation state, the 46 changes were off by 18% of their measured mean size, and 100% of the 35 of 0.2 V or more had the right sign. The check of ωB97M-V, whose marks were 0.3 V, 50% and 85%, was missed."], "members": [{"member": "n = 1", "note": "[MoO₂F(OH)(H₂O)₂] + H⁺ + e⁻ ⇌ [MoOF(OH)₂(H₂O)₂].", "ωB97M-V": 0.22, "PBE0-D3(BJ)": 0.09, "r²SCAN-D4": -0.27, "LC-ωPBE-D3(BJ)": 0.3}, {"member": "n = 2", "note": "[MoO₂F₂(H₂O)₂] + H⁺ + e⁻ ⇌ [MoOF₂(OH)(H₂O)₂]. Its record lists a doubt.", "ωB97M-V": 0.23, "PBE0-D3(BJ)": 0.09, "r²SCAN-D4": -0.28, "LC-ωPBE-D3(BJ)": 0.31}, {"member": "n = 3", "note": "[MoOF₃(OH)(H₂O)] + H⁺ + e⁻ ⇌ [MoOF₃(H₂O)₂]. Its record lists a doubt.", "ωB97M-V": 0.82, "PBE0-D3(BJ)": 0.64, "r²SCAN-D4": 0.19, "LC-ωPBE-D3(BJ)": 0.89}, {"member": "n = 4", "note": "[MoOF₄(H₂O)] + H⁺ + e⁻ ⇌ [MoOF₃(HF)(H₂O)].", "ωB97M-V": 0.47, "PBE0-D3(BJ)": 0.33, "r²SCAN-D4": -0.17, "LC-ωPBE-D3(BJ)": 0.49}, {"member": "n = 5", "note": "[MoOF₄(HF)] + H⁺ + e⁻ ⇌ [MoF₅(H₂O)].", "ωB97M-V": 0.48, "PBE0-D3(BJ)": 0.38, "r²SCAN-D4": 0.07, "LC-ωPBE-D3(BJ)": 0.61}], "agreement": {"margin": 0.05, "all methods": {"on_each_member's_sign": {"agree": 2, "disagree": 3}, "on_each_pair's_order": {"agree": 8, "disagree": 0, "too_close_to_tell": 2}}, "PBE0-D3(BJ) against ωB97M-V": {"on_each_member's_sign": {"agree": 5, "disagree": 0}, "on_each_pair's_order": {"agree": 8, "disagree": 0, "too_close_to_tell": 2}, "mean_difference": -0.138, "mean_absolute_difference_as_percent_of_the_mean_size": 31.1, "mean_absolute_difference_in_changes_between_members_as_percent_of_their_mean_size": 11.7}, "r²SCAN-D4 against ωB97M-V": {"on_each_member's_sign": {"agree": 2, "disagree": 3}, "on_each_pair's_order": {"agree": 8, "disagree": 0, "too_close_to_tell": 2}, "mean_difference": -0.536, "mean_absolute_difference_as_percent_of_the_mean_size": 120.7, "mean_absolute_difference_in_changes_between_members_as_percent_of_their_mean_size": 41.4}, "LC-ωPBE-D3(BJ) against ωB97M-V": {"on_each_member's_sign": {"agree": 5, "disagree": 0}, "on_each_pair's_order": {"agree": 8, "disagree": 0, "too_close_to_tell": 2}, "mean_difference": 0.076, "mean_absolute_difference_as_percent_of_the_mean_size": 17.1, "mean_absolute_difference_in_changes_between_members_as_percent_of_their_mean_size": 15.9}}}]}